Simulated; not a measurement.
{"formula": "KCdMnCl6", "space_group": "C2/c", "property": "relaxed structure and formation energy", "method": {"name": "r²SCAN+U+rVV10 (U = 1.7 eV on Mn)", "program": "dft", "known_error": "On oxides and halides with a U in our tests, it missed measured formation enthalpies by 0.03 eV per atom and volumes by 2% on average. Its competing phases and elements may have used any of our builds. Put on one zero, their energies agreed within 0.13 meV per atom in nine of ten, but about one magnetic run in fifty ended in another state."}, "notes": ["A learned potential took the relaxation's first steps, and DFT finished it. No distortion of lower symmetry was looked for, except any that an order of spins or orbitals brings, so the crystal may be unstable against one.", "The hull is built from a list of measured and predicted phases of these elements, in the same method. Most of those were relaxed by a learned potential and then loosely by DFT, which in a few left the potential's cell as it was.", "The energies of the metals with a U, and of O₂, F₂ and Cl₂, each have a shift that is fitted to measured formation enthalpies.", "A label such as Cl1 counts that element's sites, in the structure's order.", "The formation energy is relative to bcc K, hcp Cd, Mn's fitted energy and Cl₂'s fitted energy.", "Our list of phases has no other structure of this formula, so none was compared.", "In our tests on five chlorides and bromides, the gap in r²SCAN with a U was up to 1.5 eV too narrow.", "r²SCAN+U+rVV10 can choose the wrong magnetic order, or give one to a crystal that really has none."], "caution": "Some of these results are doubtful; see the notes after them.", "structure": {"cell": {"a": 6.814, "b": 10.886, "c": 13.305, "beta": 93.53}, "sites": [["K", "4a", 0, 0, 0], ["Cd", "4e", 0, 0.3178, 0.25], ["Mn", "4e", 0, 0.6673, 0.25], ["Cl", "8f", 0.1301, 0.4866, 0.8547], ["Cl", "8f", 0.1676, 0.1876, 0.8507], ["Cl", "8f", 0.2059, 0.1787, 0.3651]], "relaxed_in": "r²SCAN+U+rVV10 (U = 1.7 eV on Mn)", "before_relaxation": {"source": "a calculated one from the Alexandria database", "space_group": "P-31c", "cell": {"a": 6.656, "c": 13.647}, "sites": [["K", "2b", 0, 0, 0], ["Cd", "2c", "1/3", "2/3", 0.25], ["Mn", "2d", "2/3", "1/3", 0.25], ["Cl", "12i", 0.0288, 0.3881, 0.6463]]}}, "values": {"formation_energy_eV_per_atom": -1.502, "energy_above_hull_meV_per_atom": 42, "band_gap_eV": 0.81, "gap_is_direct": false, "least_direct_gap_eV": 0.85, "density_g_per_cm3": 2.83, "volume_Å3_per_atom": 27.36, "magnetic_order": "ferromagnetic", "kind_of_order_is_decided_in_this_method": false, "net_moment_μB_per_formula_unit": 4.0, "dimensions_of_bonding": 3, "is_polar": false, "nearest_neighbours_Å": {"Mn–Cl": 2.32, "Cd–Cl": 2.52, "K–Cl": 3.05}, "neighbours": {"K": "6 Cl (2 at 3.05, 2 at 3.08 and 2 at 3.11 Å) [KCl₆ octahedron, angles 81 to 99°]", "Cd": "6 Cl (2 at 2.52, 2 at 2.67 and 2 at 2.70 Å) [CdCl₆ octahedron, angles 74 to 106°]", "Mn": "6 Cl (2 at 2.32, 2 at 2.33 and 2 at 2.60 Å) [MnCl₆ octahedron, uneven bonds, angles 86 to 96°]", "Cl1": "1 Mn at 2.32 Å, 1 Cd at 2.67 Å (Mn–Cl–Cd 99°) and 1 K at 3.08 Å", "Cl2": "1 Mn at 2.33 Å, 1 Cd at 2.70 Å (Mn–Cl–Cd 97°) and 1 K at 3.11 Å", "Cl3": "1 Cd at 2.52 Å, 1 Mn at 2.60 Å (Cd–Cl–Mn 95°) and 1 K at 3.05 Å"}, "shortest_distances_of_other_pairs_Å": {"Cd–Mn": 3.78}, "lowest_mixture_of_other_formulas": [{"formula": "K2MnCl6", "space_group": "Fm-3m", "share_of_atoms": 0.5, "formation_energy_eV_per_atom": -1.639, "structure_is_from": "the Materials Project"}, {"formula": "CdCl2", "space_group": "R-3m", "share_of_atoms": 0.333, "formation_energy_eV_per_atom": -1.354, "structure_is_from": "the Materials Project"}, {"formula": "MnCl2", "space_group": "R-3m", "share_of_atoms": 0.167, "formation_energy_eV_per_atom": -1.635, "structure_is_from": "the Materials Project"}], "energy_above_that_mixture_meV_per_atom": 42}, "notes_on_the_results": {"notes": ["The lowest orders that were compared lie within 1 meV per magnetic atom of each other, so in this method the crystal would order only below about 10 K, if at all, unless other pairs of spins couple more strongly.", "The crystal's relaxation began in space group P-31c with 18 atoms in the primitive cell, and didn't keep that symmetry.", "Through its 6 Cl, Cd shares edges with 3 Mn. Through its 6 Cl, Mn shares edges with 3 Cd. That count leaves out K.", "The magnetic order is undecided, since the lowest states are too close to rank with confidence.", "The gap depends on the order: in r²SCAN+U+rVV10 and on the same k-points, another state, with opposed spins and no net moment, has a gap that is 0.06 eV wider.", "Occupations of the d shells' natural orbitals, out of 1 for each spin, with U = 1.7 eV on Mn: Mn, majority 1.00 × 3, 0.99, 0.61 and minority 0.24, 0.15, 0.06, 0.05 × 2.", "The electrons with a U may settle in several states, and this is the lowest that a search found in this cell.", "The band gap is indirect, from Γ to a point near k = (0, 0.72, 0). Both edges of the gap belong to the majority spin. The least direct gap within one spin lies at a point near k = (0, 0.56, 0). Here k is in the reciprocal axes of the conventional cell."]}, "run_times": {"relaxation_and_ground_state": ["The learned potential PET-OMat, first guess at the structure, which DFT may not use (18 atoms): 12 s on 4 vCPUs (AMD EPYC).", "r²SCAN+U+rVV10 single point, 3 runs (18 atoms, 32 k-points, spin-polarised): 82 s to 4.0 min each on 4 vCPUs, summing to 8.0 min.", "r²SCAN+U+rVV10 search for the lowest filling of the orbitals, 3 runs (18 atoms, spin-polarised, light settings): from 39 s (9 k-points) to 16 min (12 k-points) on 4 vCPUs (Intel Xeon), summing to 17 min.", "r²SCAN+U+rVV10 single point, 5 runs (18 atoms, spin-polarised): from 17 s (12 k-points, light settings) to 69 s (32 k-points) on 4 vCPUs (Intel Xeon), summing to 3.5 min.", "r²SCAN+U+rVV10 single point, 16 runs (spin-polarised): from 10 s (18 atoms, 24 k-points) to 63 s (36 atoms, 16 k-points, light settings) on 16 vCPUs, summing to 7.2 min.", "r²SCAN+U+rVV10 relaxation, 5 runs (18 atoms, spin-polarised): from 32 s (96 k-points, 2 steps) to 2.2 min (42 k-points, 6 steps) on 16 vCPUs, summing to 6.5 min.", "r²SCAN+U+rVV10 single point with band energies, 3 runs (18 atoms, 96 k-points, spin-polarised): from 56 s (bands at 8 k-points) to 2.3 min (bands at 77 k-points) on 16 vCPUs (Intel Xeon), summing to 4.5 min.", "Together these used 6.8 vCPU-hours."]}}